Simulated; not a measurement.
{"formula": "SrBOF3", "space_group": "P2_1/c", "property": "relaxed structure and formation energy", "method": {"name": "r²SCAN", "program": "dft", "known_error": "On oxides and halides in our tests, it missed measured formation enthalpies by 0.07 eV per atom and volumes by 1% on average. Its competing phases and elements may have used any of our builds. Put on one zero, their energies agreed within 0.13 meV per atom in nine of ten, but about one magnetic run in fifty ended in another state."}, "notes": ["A learned potential took the relaxation's first steps, and DFT finished it. No distortion of lower symmetry was looked for, except any that an order of spins or orbitals brings, so the crystal may be unstable against one.", "The hull is built from a list of measured and predicted phases of these elements, in the same method. Most of those were relaxed by a learned potential and then loosely by DFT, which in a few left the potential's cell as it was.", "A label such as F1 counts that element's sites, in the structure's order.", "Our list of phases has no other structure of this formula, so none was compared.", "The gap of a halide in r²SCAN is typically 25 to 35% too narrow, by our tests."], "values": {"formation_energy_eV_per_atom": -3.547, "energy_above_hull_meV_per_atom": 4, "cohesive_energy_eV_per_atom": 5.79, "band_gap_eV": 7.73, "gap_is_direct": false, "least_direct_gap_eV": 7.88, "density_g_per_cm3": 4.1, "volume_Å3_per_atom": 11.56, "magnetic_order": "none", "dimensions_of_bonding": 3, "is_polar": false, "nearest_neighbours_Å": {"B–O": 1.42, "B–F": 1.44, "Sr–F": 2.52}, "neighbours": {"Sr": "9 F at 2.52 to 3.13 Å and 2 O at 2.67 and 3.19 Å [2 more F at 3.41 to 3.50 Å]", "B": "2 O at 1.42 Å and 2 F at 1.44 and 1.47 Å", "O": "2 B at 1.42 Å (122° apart) and 2 Sr at 2.67 and 3.19 Å", "F1": "1 B at 1.44 Å and 2 Sr at 2.61 and 2.80 Å", "F2": "4 Sr (2 at 2.52, 1 at 2.54 and 1 at 2.56 Å)", "F3": "1 B at 1.47 Å and 2 Sr at 2.64 and 2.76 Å"}, "shortest_distances_of_other_pairs_Å": {"Sr–B": 3.33, "Sr–Sr": 3.89}, "lowest_mixture_of_other_formulas": [{"formula": "SrB5O7F3", "space_group": "Cmc2_1", "share_of_atoms": 0.381, "formation_energy_eV_per_atom": -2.954, "structure_is_from": "OQMD"}, {"formula": "SrF2", "space_group": "Fm-3m", "share_of_atoms": 0.357, "formation_energy_eV_per_atom": -4.24, "structure_is_from": "the Materials Project"}, {"formula": "Sr(BF4)2", "space_group": "Pbca", "share_of_atoms": 0.262, "formation_energy_eV_per_atom": -3.481}], "energy_above_that_mixture_meV_per_atom": 4}, "structure": {"cell": {"a": 4.451, "b": 14.606, "c": 4.268, "beta": 91.28}, "sites": [["Sr", "4e", 0.229, 0.0875, 0.2586], ["B", "4e", 0.267, 0.7069, 0.6694], ["O", "4e", 0.196, 0.7138, 0.3445], ["F", "4e", 0.1248, 0.6244, 0.7772], ["F", "4e", 0.2715, 0.5068, 0.2571], ["F", "4e", 0.4133, 0.1859, 0.7814]], "relaxed_in": "r²SCAN", "before_relaxation": {"source": "a guess, made by putting other elements into another crystal's structure, and relaxing or resizing it with learned potentials", "space_group": "P2_1/c", "cell": {"a": 4.476, "b": 14.758, "c": 4.244, "beta": 91.36}, "sites": [["Sr", "4e", 0.2312, 0.0869, 0.2585], ["B", "4e", 0.252, 0.7068, 0.6657], ["O", "4e", 0.1828, 0.7141, 0.3385], ["F", "4e", 0.104, 0.6258, 0.772], ["F", "4e", 0.2714, 0.5088, 0.2553], ["F", "4e", 0.4327, 0.1838, 0.7821]]}}, "notes_on_the_results": {"notes": ["Through its 2 O and 9 F, Sr shares faces with 4 Sr, edges with 4 Sr and 2 B, and corners with 5 B. Through its 2 O and 2 F, B shares edges with 2 Sr, and corners with 5 Sr and 2 B (B–O–B 122°).", "The formation energy is relative to fcc Sr (ferromagnetic in r²SCAN, unlike the real metal; the moments lower that metal by about 8 meV per Sr atom), α-rhombohedral B, O₂ molecules and F₂ molecules.", "The relaxed crystal is itself among the listed phases, one built by analogy with a form of BaBOF₃.", "No moments survive from a start with parallel spins.", "The band gap is indirect, from the zone-boundary point k = (0.5, 0, 0) to Γ. The least direct gap lies at Γ. Here k is in the reciprocal axes of the conventional cell."]}, "run_times": {"relaxation_and_ground_state": ["The learned potential PET-MAD, first guess at the structure, which DFT may not use (24 atoms): 16 s on 4 vCPUs (Intel Xeon).", "r²SCAN single point (24 atoms, 32 k-points, spin-polarised): 20 s on 4 vCPUs (AMD EPYC).", "r²SCAN single point (24 atoms, 140 k-points): 13 s on 16 vCPUs (AMD EPYC).", "r²SCAN relaxation (24 atoms, 32 k-points, 6 steps): 10 s on 16 vCPUs (AMD EPYC).", "r²SCAN single point with band energies (24 atoms, 32 k-points, bands at 94 k-points): 14 s on 16 vCPUs (AMD EPYC).", "r²SCAN single point with band energies, 2 runs (24 atoms, 32 k-points): 16 s (bands at 20 k-points) and 18 s (bands at 10 k-points) on 4 vCPUs (AMD EPYC).", "Together these used 15 vCPU-minutes."]}}